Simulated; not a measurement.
{"material": "amorphous SiO₂/largely crystalline HfO₂ with an oxide layer of 75% Sc and 25% La", "family": "dipole layers between amorphous silica and largely crystalline hafnia", "design": {"dopant": "La", "codopant": "Sc", "share": 75}, "added_cations_1e14_per_cm2": {"La": 1.81, "Sc": 5.44}, "method": "Learned potentials made this structure. NEP89 quenched the two films, and PET-MAD relaxed them, and then, with every mass set to 25 u, melted the middle of the stack at 5000 K, held it at 3200 K for 4.5 ps, cooled it to 1400 K in 9 ps and then to 100 K, and relaxed it. r²SCAN at 500 eV (PAW, Γ point, dipole correction) then relaxed it for up to 12 steps, towards 0.12 eV/Å. Atoms tagged 0 stayed where the potentials put them, and those tagged 2 moved as one body. The undoped stacks' and crystalline oxides' values were calculated beforehand in the DFT code, with the same PAW files. A threshold shift is the vacuum step of a blank, which is the same stack with a layer of HfO₂, less this stack's.", "check_against_measurements": "This method missed its check: for six elements, differences between mean shifts were 0.32 V off, where 0.25 was allowed and predicting no change gives 0.44. That supports a large change's direction, and not its size. The other quantities are unchecked. Measured with Sc alone, in other stacks: −0.05 V for a whole film of its oxide, with fixed charge taken out (Adachi et al., ECS Transactions 11(4), 157, 2007).", "limits": "There is no silicon channel, gate metal or fixed charge, and the layer was put at the interface by hand. The potentials have no explicit long-range electrostatics. PET-MAD's energies favour large dipoles more than r²SCAN's do, so it probably exaggerates differences between layers. The slab's free faces can set its gap. The melt's height is fixed by an assumed volume for each oxide, which the added thickness mostly repeats.", "note": "This is one small glass. Its step scatters from glass to glass by 0.6 to 1.2 V, depending on the layer, so only the mean of many is a prediction. A state's shares are as the DFT code divides it among the atoms, and another division would give other shares.", "zero_of_the_shifts": "The blank only adds HfO₂ to HfO₂, which should shift nothing, yet its vacuum step lies 0.26 ± 0.05 V from that of the stack with no layer, for an unknown cause. So the zero of these shifts is unsure by about that much, and those from the blank were mostly more negative than the measured ones.", "threshold_shift_of_all_cells_V": {"mean": -0.344, "standard_error": 0.061, "cells": 128, "mean_from_the_stack_with_no_layer": -0.079}, "r2SCAN": {"vacuum_step_hafnia_less_silica_eV": -0.647, "slab_gap_eV": 4.275, "highest_filled_state_shares": {"Si": 0.0, "O": 0.95, "Hf": 0.04, "Sc": 0.0, "La": 0.0}, "lowest_empty_state_shares": {"Si": 0.03, "O": 0.38, "Hf": 0.09, "Sc": 0.49, "La": 0.01}, "threshold_shift_V": -1.265, "largest_force_left_eV_per_angstrom": 0.119, "dopants": {"La": {"effective_coordination_number": 6.47, "oxygen_bond_angstrom": 2.464, "share_of_its_oxygens_on_Si": 0.25, "share_of_its_oxygens_on_Hf": 0.69}, "Sc": {"effective_coordination_number": 4.5, "oxygen_bond_angstrom": 2.042, "share_of_its_oxygens_on_Si": 0.57, "share_of_its_oxygens_on_Hf": 0.38}}, "Si_O_Si_bridges": 42, "oxygens_on_one_Si": 12, "O_O_bonds": 0}, "structure_from_the_learned_potentials": {"cell_angstrom": [10.5, 10.5, 29.0], "elements": "Si Si O O O O Si Si O Si Si Si O O Si O O O O O Si Si Si O Si Si O O Si Si O Si O O O O O Si Si O O O O O O O O O O O Si O Si O O O Si O O O Si O O O O O O O O Si Si O O O O O O O O Hf Hf O Hf Hf O O Hf O O Hf Hf O O O Hf O O O O O O O Hf O O Hf Hf Hf Hf O O Hf Hf O O O Hf Hf O O O O O O Hf O O Hf Hf O O O O Hf O O Hf O O O Hf O Hf O O O O Sc Sc O Sc Sc Sc O La O O O La O O O O Sc", "tags": "01010001011101111101010101100000111011110001101110110101101000011001101012222211222222211221121212121111111222211221222111212212121221111122111111111111111111111111", "positions_angstrom": [[0.085, 1.847, 6.403], [1.035, 8.115, 9.401], [5.733, 1.923, 9.066], [1.719, 2.734, 11.364], [9.48, 2.924, 5.772], [9.494, 8.159, 6.343], [8.336, 3.964, 6.399], [2.751, 9.027, 11.756], [6.788, 7.422, 6.113], [3.255, 3.253, 11.453], [6.791, 2.004, 10.272], [4.84, 0.658, 12.115], [6.843, 3.628, 5.824], [3.678, 7.634, 11.849], [5.177, 7.526, 11.203], [3.41, 4.54, 12.349], [0.72, 5.115, 12.02], [6.714, 9.519, 15.407], [8.656, 5.58, 6.294], [0.524, 2.069, 15.393], [0.212, 9.227, 6.694], [0.356, 3.563, 11.551], [4.4, 2.756, 8.67], [10.132, 2.848, 12.849], [8.275, 7.118, 6.775], [8.777, 7.058, 9.856], [1.498, 8.895, 10.738], [4.267, 8.167, 5.332], [3.259, 9.254, 6.082], [3.869, 7.798, 8.45], [1.657, 8.867, 5.971], [5.261, 3.991, 6.085], [8.365, 9.707, 13.135], [8.129, 5.714, 10.479], [0.029, 7.017, 13.66], [4.216, 2.88, 5.46], [3.808, 10.167, 11.29], [7.937, 10.284, 14.663], [7.099, 4.95, 11.47], [3.679, 3.453, 9.902], [1.594, 2.156, 5.854], [10.28, 0.24, 6.207], [2.362, 7.375, 8.878], [4.96, 7.846, 9.651], [2.065, 9.234, 13.195], [8.092, 7.309, 8.395], [6.308, 0.91, 11.389], [5.759, 6.011, 11.611], [6.658, 3.54, 10.825], [3.715, 9.208, 7.652], [10.313, 3.14, 14.454], [8.545, 8.207, 10.985], [5.203, 6.975, 6.011], [7.742, 4.57, 12.893], [8.313, 3.641, 7.979], [7.313, 1.267, 14.52], [7.717, 8.41, 12.379], [0.012, 2.103, 8.005], [10.386, 7.003, 9.653], [4.516, 6.73, 7.451], [3.172, 1.799, 6.131], [5.078, 5.465, 5.385], [3.427, 1.845, 7.742], [0.49, 4.66, 14.505], [10.017, 3.533, 10.157], [3.462, 0.288, 5.575], [4.916, 3.97, 7.697], [4.175, 2.118, 12.11], [8.282, 1.718, 9.669], [9.313, 2.744, 8.873], [1.121, 5.788, 13.48], [0.502, 9.185, 8.313], [0.31, 2.471, 19.459], [4.161, 4.274, 21.856], [1.684, 2.518, 23.613], [4.493, 6.023, 23.667], [9.743, 2.516, 23.668], [1.684, 6.021, 23.614], [5.885, 2.576, 16.159], [9.121, 6.092, 18.023], [3.05, 9.52, 22.14], [6.933, 9.522, 23.612], [5.638, 7.769, 23.242], [0.387, 4.266, 23.243], [4.161, 0.771, 21.856], [1.633, 7.771, 21.655], [0.386, 7.767, 23.242], [2.827, 9.484, 19.978], [7.781, 7.24, 13.481], [0.389, 0.766, 23.243], [8.301, 9.519, 22.14], [0.135, 4.852, 18.357], [8.087, 6.104, 19.909], [9.413, 0.768, 21.855], [5.296, 0.636, 15.56], [6.883, 7.767, 21.655], [2.82, 0.697, 18.086], [1.684, 9.518, 23.613], [0.271, 9.596, 19.852], [6.935, 6.022, 23.615], [7.949, 4.397, 17.931], [5.395, 0.597, 17.719], [6.692, 4.268, 19.479], [1.366, 9.255, 15.615], [5.29, 7.648, 17.932], [1.498, 7.923, 19.552], [1.579, 4.059, 19.537], [3.05, 6.023, 22.141], [5.636, 0.769, 23.243], [4.492, 9.519, 23.667], [6.931, 2.518, 23.612], [4.106, 9.51, 18.254], [9.364, 9.516, 18.355], [9.744, 6.017, 23.665], [1.633, 4.27, 21.657], [10.462, 7.659, 18.281], [8.3, 2.516, 22.141], [8.301, 6.018, 22.14], [4.49, 2.523, 23.668], [8.097, 0.62, 18.014], [2.922, 4.222, 18.016], [2.482, 6.358, 14.093], [9.411, 4.265, 21.856], [7.94, 2.545, 19.979], [3.05, 2.522, 22.14], [6.883, 0.769, 21.656], [2.772, 2.464, 20.067], [5.636, 4.271, 23.244], [4.406, 2.751, 17.581], [6.881, 4.271, 21.657], [0.287, 0.47, 17.736], [1.633, 0.772, 21.655], [9.412, 7.768, 21.853], [6.67, 7.809, 19.562], [7.923, 7.941, 17.939], [5.511, 2.563, 19.316], [6.706, 0.836, 19.449], [5.806, 4.991, 14.695], [4.162, 7.771, 21.854], [9.743, 9.517, 23.667], [1.445, 0.808, 19.551], [2.524, 6.016, 19.981], [4.042, 6.025, 18.506], [8.089, 9.483, 20.008], [5.45, 6.04, 19.929], [8.717, 6.262, 16.027], [3.531, 1.773, 15.918], [1.832, 0.649, 16.282], [4.423, 5.748, 13.534], [3.96, 9.613, 16.159], [8.937, 5.738, 14.189], [3.091, 8.394, 14.815], [6.92, 3.34, 14.647], [4.875, 0.175, 13.632], [9.37, 2.549, 17.636], [2.828, 7.741, 18.047], [4.775, 7.495, 14.445], [9.301, 9.933, 15.45], [6.493, 7.202, 15.876], [5.347, 4.65, 17.784], [5.555, 9.544, 19.71], [6.178, 8.592, 11.873], [8.875, 3.576, 15.126], [0.11, 9.017, 14.212]]}, "structure_after_r2SCAN": {"cell_angstrom": [10.5, 10.5, 29.0], "elements": "Si Si O O O O Si Si O Si Si Si O O Si O O O O O Si Si Si O Si Si O O Si Si O Si O O O O O Si Si O O O O O O O O O O O Si O Si O O O Si O O O Si O O O O O O O O Si Si O O O O O O O O Hf Hf O Hf Hf O O Hf O O Hf Hf O O O Hf O O O O O O O Hf O O Hf Hf Hf Hf O O Hf Hf O O O Hf Hf O O O O O O Hf O O Hf Hf O O O O Hf O O Hf O O O Hf O Hf O O O O Sc Sc O Sc Sc Sc O La O O O La O O O O Sc", "tags": "01010001011101111101010101100000111011110001101110110101101000011001101012222211222222211221121212121111111222211221222111212212121221111122111111111111111111111111", "positions_angstrom": [[0.085, 1.847, 6.403], [1.015, 8.094, 9.371], [5.733, 1.923, 9.066], [1.694, 2.842, 11.392], [9.48, 2.924, 5.772], [9.494, 8.159, 6.343], [8.336, 3.964, 6.399], [2.704, 9.231, 11.575], [6.788, 7.422, 6.113], [3.245, 3.303, 11.494], [6.767, 2.065, 10.294], [4.765, 0.725, 12.119], [6.843, 3.628, 5.824], [3.606, 7.849, 11.757], [5.123, 7.611, 11.19], [3.411, 4.65, 12.292], [0.696, 5.268, 11.972], [7.026, 9.85, 15.292], [8.656, 5.58, 6.294], [0.587, 2.484, 15.507], [0.212, 9.227, 6.694], [0.342, 3.697, 11.553], [4.4, 2.756, 8.67], [10.137, 3.049, 12.901], [8.275, 7.118, 6.775], [8.768, 7.079, 9.852], [1.425, 8.979, 10.646], [4.267, 8.167, 5.332], [3.259, 9.254, 6.082], [3.869, 7.798, 8.45], [1.657, 8.867, 5.971], [5.261, 3.991, 6.085], [8.219, 9.999, 12.819], [8.106, 5.764, 10.514], [-0.021, 7.286, 13.52], [4.216, 2.88, 5.46], [3.768, 10.363, 11.115], [7.999, 10.71, 14.296], [7.027, 5.04, 11.483], [3.706, 3.405, 9.941], [1.594, 2.156, 5.854], [10.28, 0.24, 6.207], [2.362, 7.375, 8.878], [4.962, 7.86, 9.62], [2.031, 9.567, 12.986], [8.092, 7.309, 8.395], [6.227, 1.015, 11.422], [5.695, 6.103, 11.598], [6.633, 3.609, 10.841], [3.715, 9.208, 7.652], [10.291, 3.42, 14.495], [8.527, 8.288, 10.897], [5.203, 6.975, 6.011], [7.62, 4.762, 12.948], [8.313, 3.641, 7.979], [7.095, 1.565, 14.205], [7.667, 8.595, 12.247], [0.012, 2.103, 8.005], [10.377, 6.981, 9.642], [4.516, 6.73, 7.451], [3.172, 1.799, 6.131], [5.078, 5.465, 5.385], [3.427, 1.845, 7.742], [0.389, 4.978, 14.469], [10.012, 3.57, 10.15], [3.462, 0.288, 5.575], [4.916, 3.97, 7.697], [4.104, 2.186, 12.283], [8.264, 1.758, 9.701], [9.313, 2.744, 8.873], [1.064, 6.051, 13.395], [0.502, 9.185, 8.313], [0.212, 2.5, 19.366], [4.007, 4.318, 21.798], [1.531, 2.563, 23.556], [4.34, 6.068, 23.61], [9.59, 2.56, 23.611], [1.531, 6.065, 23.557], [5.884, 2.629, 16.212], [8.978, 6.157, 17.949], [2.897, 9.564, 22.083], [6.78, 9.566, 23.555], [5.485, 7.814, 23.185], [0.233, 4.31, 23.186], [4.007, 0.816, 21.799], [1.48, 7.815, 21.598], [0.232, 7.811, 23.185], [2.708, 9.549, 19.902], [7.763, 7.509, 13.427], [0.236, 0.811, 23.186], [8.148, 9.564, 22.083], [-0.01, 4.925, 18.325], [7.947, 6.155, 19.841], [9.26, 0.812, 21.798], [5.358, 0.75, 15.514], [6.73, 7.811, 21.598], [2.744, 0.751, 17.975], [1.531, 9.563, 23.556], [0.166, 9.651, 19.864], [6.781, 6.066, 23.558], [7.817, 4.47, 17.862], [5.315, 0.66, 17.667], [6.561, 4.303, 19.425], [1.54, 9.516, 15.424], [5.21, 7.625, 17.881], [1.408, 7.969, 19.492], [1.449, 4.107, 19.465], [2.896, 6.067, 22.084], [5.482, 0.814, 23.186], [4.339, 9.564, 23.61], [6.778, 2.563, 23.555], [4.021, 9.539, 18.155], [9.259, 9.559, 18.425], [9.59, 6.062, 23.608], [1.48, 4.314, 21.6], [10.342, 7.717, 18.266], [8.146, 2.561, 22.084], [8.147, 6.062, 22.083], [4.337, 2.567, 23.611], [8.006, 0.646, 17.989], [2.789, 4.221, 17.948], [2.441, 6.624, 13.967], [9.257, 4.31, 21.799], [7.818, 2.594, 19.908], [2.897, 2.566, 22.083], [6.73, 0.813, 21.599], [2.647, 2.498, 19.998], [5.482, 4.315, 23.187], [4.3, 2.739, 17.575], [6.727, 4.315, 21.6], [0.179, 0.462, 17.668], [1.48, 0.816, 21.598], [9.258, 7.813, 21.796], [6.533, 7.827, 19.513], [7.82, 8.038, 17.915], [5.384, 2.574, 19.316], [6.594, 0.871, 19.402], [5.655, 5.157, 14.826], [4.008, 7.816, 21.797], [9.59, 9.561, 23.61], [1.363, 0.842, 19.476], [2.401, 6.059, 19.908], [3.934, 6.042, 18.444], [7.936, 9.534, 19.991], [5.3, 6.071, 19.897], [8.561, 6.43, 15.96], [3.538, 1.734, 15.815], [1.664, 0.87, 16.205], [4.334, 5.829, 13.569], [4.311, 9.486, 16.074], [8.878, 5.995, 14.122], [3.345, 8.818, 14.463], [6.846, 3.592, 14.746], [4.708, 0.035, 13.592], [9.238, 2.61, 17.603], [2.736, 7.802, 17.996], [4.857, 7.646, 14.132], [9.528, 10.701, 14.814], [6.414, 7.591, 15.77], [5.214, 4.62, 17.808], [5.421, 9.569, 19.622], [6.128, 8.72, 11.752], [8.832, 3.739, 15.149], [0.255, 9.305, 14.018]]}, "run_times": ["melt and quench of 2 cells with the learned potential PET-MAD, 64 runs (164 atoms): 1,986 to 5,424 s each on 4 vCPUs (AMD EPYC, Intel Xeon).", "r²SCAN relaxation, 128 runs (164 atoms): 110 to 802 s each on 16 vCPUs (AMD EPYC, Intel Xeon).", "HSE06 single point, 4 runs (164 atoms): 373 to 626 s each on 16 vCPUs (AMD EPYC, Intel Xeon)."]}